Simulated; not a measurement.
{"fragment": "H", "formula": "H", "covered_by": "CH3*, 9 in the cell, or 8.8 a nm²", "face": "IrAl(110)", "about": "Part of a network of reactions for the thermal atomic layer deposition of IrAl on itself. The slab was cut from the crystal at rev-vdW-DF2's lattice (a = 3.006 Å), and is 6.5 Å thick, with its lowest 50% of atoms held and Al and Ir outermost. In rev-vdW-DF2 it had the lowest surface energy, by only 1 to 3%, of 8 endings of 5 low-index faces that aren't polar, each in its smallest cell, at chemical potentials midway between those of the film's equilibria with its two neighbouring solids. In rev-vdW-DF2's tests of this slab with Cl, CO and an adatom, a finer k-mesh than the energies' moved an energy of adsorption by up to 0.04 eV (2.2%), a wider cell (where the site was the same) by 0.02 eV (1.0%), and more held layers by 0.08 eV (4.1%), where the percentages are of those energies' mean size.", "method": "Plane-wave PAW DFT in our DFT code. rev-vdW-DF2 made the structures and vibrations, from starts that learned potentials proposed, and r²SCAN+rVV10, optB88-vdW and RPBE are single points on those structures. optB88-vdW is close kin to rev-vdW-DF2, so their agreement shows little. RPBE has no dispersion, so it binds large fragments too weakly, to the slab and to each other. A star marks what is adsorbed. Energies are electronic, with no zero-point energy unless they say so. PET-MAD ran with D3 dispersion. The slab is Al32Ir32, with its lowest 32 atoms held, in a cell of 1.02 nm² by 22.5 Å, with a dipole correction. Its k-mesh is 2×2 shifted for structures and 3×3 for energies, which are extrapolated from a Gaussian smearing of 0.2 eV. Each energy had a search for lower electronic states. rev-vdW-DF2's also tested for a magnet, and the other methods have spin only where it found one. In a bond or a structure the slab's atoms are marked (s) and the layer's (l), and z is from the slab's highest atom under the layer alone. Atoms count as bonded within 1.22 times the sum of their covalent radii plus 0.1 Å, and hollows of different stacking aren't told apart. Wavenumbers are with the slab held still, so by the reduced mass the stretch of a bond to one of its atoms is too low, by up to about half where that atom is much the lighter. The layer is held still too, so the stretch of a heavy atom's bond to one of its light atoms can be several times too low. The layer's copies are spectators, and whatever the equation names is added to them. Every structure has that same count, which stay whole on the slab but are arranged anew, and its energy is taken against the layer alone, as its own search arranged it, which needn't be the lowest way. What is added can squeeze the spectators into the rest of a small cell, which can cost more than on a wide face at this coverage. Only a metal atom that is added, bare or in a complex, may bond to spectators, and not if one of its ligands is their like. Any other bond to one counts as another species, and so as another step. Whether such a layer would form, or last at a process's temperature, isn't tested here.", "the_layer_alone_in_rev-vdW-DF2": {"copies_by_their_bonds": {"C to 1 Ir": 7, "C to 1 Al and 1 Ir": 2}}, "known_errors": ["Against 9 binding energies of H, O and small molecules on Ru, Rh and Ir, derived from measurements, the mean absolute error was 0.33 eV (29% of the mean size) in rev-vdW-DF2, 0.49 (43%) in r²SCAN+rVV10, 0.33 (29%) in optB88-vdW and 0.29 (25%) in RPBE. In rev-vdW-DF2, all of them were too strong. RPBE's error is mostly that of NH₃ and two alkanes, which it binds too weakly or not at all. In rev-vdW-DF2, 7 differences between them of over 0.2 eV (0.61 on average) were 25% off, and 100% had the right sign. So rev-vdW-DF2 missed our pass mark (0.2 eV and 25%, with differences under 50% off and 85% right in sign). Trends between faces are barely tested. No measured case had a halogen, a precursor or a large ligand, or was on Mo or a compound.", "That check is of clean faces. Among spectators only two values were checked, water's binding among O on Ru and CO's barrier to burning among O on Rh (with 0.44 of a layer, against the measured 0.5), and the mean absolute error was 0.18 eV (20% of the mean size) in rev-vdW-DF2, 0.33 (37%) in r²SCAN+rVV10, 0.18 (21%) in optB88-vdW and 0.27 (30%) in RPBE. These are too few for a pass.", "A lower arrangement may exist. A fragment that is no step's reactant has seldom had such a start.", "Of 161 random states and tops on covered faces, a search twice as long from another seed found one lower by over 0.1 eV for 29 (18%), by 1.12 eV at most, and only a higher one for 25. It found one for 1 of the 2 that had none.", "In 14 random cases with no spin in the narrower cells, VASP's r²SCAN+rVV10 gave the saddles' heights over their two ends within 0.008 eV of this program's on average (1.0% of their mean size), and 0.04 eV at worst."], "search": "The learned potential PET-MAD relaxed 72 starts, and then 32 changes to the lowest. Some were set aside, as a spectator rose out of contact with the slab (15 starts); a spectator broke up (5 starts). Another learned potential relaxed the lowest again. DFT relaxed 4 of the proposed structures.", "reaction": "0.5 H2(g) → H*", "its_energy_eV": {"covered": {"rev-vdW-DF2": -0.36, "r²SCAN+rVV10": -0.55, "optB88-vdW": -0.29, "RPBE": -0.17, "range": "0.38 eV, 111% of their mean size (0.26 eV without RPBE)", "signs": "agree"}, "clean": {"rev-vdW-DF2": -0.62, "r²SCAN+rVV10": -0.73, "optB88-vdW": -0.57, "RPBE": -0.52}}, "rise_from_the_clean_face_eV": {"rev-vdW-DF2": 0.26, "r²SCAN+rVV10": 0.18, "optB88-vdW": 0.28, "RPBE": 0.34, "range": "0.16 eV, 60% of their mean size (0.10 eV without RPBE)", "signs": "agree"}, "in_rev-vdW-DF2": {"bonded": "H to 1 Ir", "bonded_on_the_clean_face": "H to 1 Ir", "bonds_to_the_slab_Å": {"H1–Ir(s)": [1.64]}, "bader_charge_e": -0.29, "work_function_eV": {"the_layer_alone": 4.48, "with_it": 4.41}, "wavenumbers_cm-1": "640 828 1925", "to_the_nearest_spectators_Å": ["H1–H(l) 2.25", "H1–H(l) 2.44", "H1–C(l) 2.44"], "structure_Å": "H1 0.00 0.00 1.00; Ir(s) -0.93 0.75 -0.12; H(l) -1.54 -0.98 2.30; H(l) 1.19 -1.66 2.33; C(l) -1.82 1.41 1.79"}, "run_times": ["a search for a fragment's layers with the learned potential PET-MAD (120 atoms): 3,620 s on 16 vCPUs (AMD EPYC).", "anneals by molecular dynamics, and relaxations with a learned potential, and not DFT (100 atoms): 93 s on one shared H100.", "relaxations with a learned potential, and not DFT, 2 runs (100 to 101 atoms): 1 s each on one shared H100.", "rev-vdW-DF2 relaxation of a slab in our DFT code, 8 runs (100 to 101 atoms): 76 to 287 s each on 16 vCPUs (AMD EPYC, Intel Xeon).", "rev-vdW-DF2 single point on a slab in our DFT code, with a search for lower electronic states, 3 runs (100 to 101 atoms): 25 to 254 s each on 16 vCPUs (AMD EPYC, Intel Xeon).", "a search for a fragment's poses with the learned potential PET-MAD (65 atoms): 64 s on 16 vCPUs (Intel Xeon).", "a search for a fragment's poses among spectators with the learned potential PET-MAD (101 atoms): 492 s on 16 vCPUs (AMD EPYC).", "r²SCAN+rVV10 single point on a slab in our DFT code, with a search for lower electronic states, 2 runs (100 to 101 atoms): 139 to 141 s each on 16 vCPUs (AMD EPYC).", "optB88-vdW single point on a slab in our DFT code, with a search for lower electronic states, 2 runs (100 to 101 atoms): 35 to 37 s each on 16 vCPUs (AMD EPYC).", "RPBE single point on a slab in our DFT code, with a search for lower electronic states, 2 runs (100 to 101 atoms): 38 to 51 s each on 16 vCPUs (AMD EPYC, Intel Xeon).", "rev-vdW-DF2 force constants of an adsorbate by finite differences in our DFT code (101 atoms): 51 s on 16 vCPUs (AMD EPYC)."]}